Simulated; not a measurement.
{"formula": "ScInO3", "space_group": "R-3", "property": "orbital make-up of the electronic states", "method": {"name": "r²SCAN, with Löwdin's projections of the states", "program": "our DFT code", "known_error": "In our tests on 61 crystals, our DFT code and VASP agreed within 0.05 eV on a centre and 1 point on a share nine times in ten, but another choice of orbitals often changes a share by 10 to 60% of itself, and typically moves a centre by 0.1 eV, or by 0.3 for an early metal's d and 0.7 for a metal's p."}, "notes": ["Our DFT code projects the states on free atoms' orbitals, made orthogonal by Löwdin's method, and our own script averages over energy, so counts and shares are approximate.", "A shell's centre is the mean energy of the middle 80% of its filled states, over all its element's atoms, and its marks are the means around their 10% and 90% points. Its count includes its share of the bonds, so a formally empty shell has one too.", "What a shell has below the lowest energy that is counted, as in the 2s bands of N, O and F, is left out, so its count can be short.", "Energies are from the valence-band top, and states are counted down to −12 eV, or −17 for In 5s. A shell may have gaps between its marks, so its centre is a mean and needn't be a level. Weight in a distant band can pull a mark far out, and the centre too.", "The shares of the highest filled and the lowest empty state are means over any states that are degenerate with them. Those within 0.3 eV can differ, since a flatter band nearby can outweigh that state.", "The d shell of Sc is wide enough to take in part of the neighbours' states, so its weight in the filled states can be too high.", "These states are calculated without spin–orbit coupling, which would split In 5p.", "The remaining notes are on the crystal's structure and ground state.", "The gap in r²SCAN is typically 20 to 30% too narrow, by our tests."], "caution": "Some of these results are doubtful; see the notes after them.", "values": {"filled_shells": {"Sc 3d": {"electrons_per_atom": 1.2, "centre_eV": -2.12, "lower_mark_eV": -4.2, "upper_mark_eV": -0.7}, "In 5s": {"electrons_per_atom": 0.5, "centre_eV": -4.46, "lower_mark_eV": -5.1, "upper_mark_eV": -2.9}, "In 5p": {"electrons_per_atom": 0.7, "centre_eV": -2.73, "lower_mark_eV": -3.9, "upper_mark_eV": -1.2}, "O 2p": {"electrons_per_atom": 5.0, "centre_eV": -1.61, "lower_mark_eV": -3.8, "upper_mark_eV": -0.3}}, "shares_within_0.3_eV_of_the_valence_band_top_percent": {"O 2p": 94, "Sc 3d": 2, "the rest": 3}, "shares_within_0.3_eV_of_the_conduction_band_bottom_percent": {"In 5s": 35, "O 2p": 16, "Sc 3d": 5, "In 5p": 2, "the rest": 43}, "shares_of_the_highest_filled_state_percent": {"O 2p": 95, "Sc 3d": 1, "the rest": 3}, "shares_of_the_lowest_empty_state_percent": {"In 5s": 35, "O 2p": 14, "Sc 3d": 2, "In 5p": 1, "the rest": 49}}, "structure": {"cell": {"a": 5.418, "c": 14.408}, "sites": [["Sc", "6c", 0, 0, 0.1455], ["In", "6c", 0, 0, 0.3579], ["O", "18f", 0.0082, 0.3029, 0.7519]], "relaxed_in": "r²SCAN", "starting_structure": "a calculated one from the Open Quantum Materials Database"}, "ground_state": {"method": "r²SCAN", "program": "our DFT code", "energy_above_hull_meV_per_atom": 37, "magnetic_order": "none"}, "notes_on_the_results": {"notes": ["The rest of the states lies in shells that aren't named, such as most elements' outer s, or in no orbital, as between the atoms. At the conduction-band bottom it is so large that the named shells are a poor description. Most metals' empty p shells aren't projected on, so their neighbours' counts and shares take in part of that weight."]}, "run_times": {"this_property": ["Our DFT code, r²SCAN single point with density of states (10 atoms, 6×6×6 k-mesh, 13×13×13 k-mesh for the density of states): 12 s on 16 vCPUs (AMD EPYC)."]}}